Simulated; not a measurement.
{"formula": "GdCo9Si4", "space_group": "I4/mcm", "property": "magnetic moments under pressure", "method": {"name": "r²SCAN, from cells of slightly less and more volume with the shape and atoms relaxed, at 0 K", "program": "dft", "known_error": "In our tests of r²SCAN on three strongly magnetic metals, the net moment's fall with pressure was within 12% of the measured one in two of them, but three times too small in YFe₂, and in 29 crystals whose d ln m/d ln V was 1 or more, another meta-GGA found no magnetic order in half, and typically differed by a factor of two in the rest."}, "notes": ["The remaining notes are on the crystal's structure and ground state.", "r²SCAN puts the magnetic metals Cr, Fe and Co too low in energy beside many of their compounds, so one that has been made can seem unstable, most of all where that element is among its competing phases.", "r²SCAN can give a metal moments that are too large, or that the real one lacks, and can choose the wrong order."], "caution": "The crystal's structure or ground state is in some doubt; see the notes after the results.", "values": {"log_moment_slope_with_log_volume": 0.53, "hydrostatic_bulk_modulus_GPa": 198}, "structure": {"cell": {"a": 7.657, "c": 11.545}, "sites": [["Gd", "4a", 0, 0, 0.25], ["Co", "4d", 0, 0.5, 0], ["Co", "16k", 0.0682, 0.1961, 0], ["Co", "16l", 0.1291, 0.6291, 0.3196], ["Si", "16l", 0.1674, 0.6674, 0.1248]], "relaxed_in": "r²SCAN", "starting_structure": "a calculated one from the Materials Project"}, "ground_state": {"method": "r²SCAN", "program": "dft", "energy_above_hull_meV_per_atom": 5, "magnetic_order": "ferromagnetic", "kind_of_order_is_decided_in_this_method": false}, "notes_on_the_results": {"notes": ["With 2% less and more volume (steps of 0.02 in ln V), and the shape and atoms relaxed, in the same magnetic order, the pressure changes by +4.16 and −3.75 GPa, which is a bulk modulus of 198 GPa. Each 1% of volume changes a by 0.31% and c by 0.38%.", "The integral of the spin density's size, which is 1.38 μB per atom, changes by −0.96% when squeezed and by +1.16% when stretched, so d ln m/d ln V is 0.53. The net moment changes by −0.085 and +0.129 μB per formula unit.", "The remaining notes are on the crystal's structure and ground state.", "The magnetic order is undecided, since the lowest states are too close to rank with confidence."]}, "run_times": {"this_property": ["r²SCAN relaxation in a fixed cell, 5 runs (28 atoms, 7×7×7 k-mesh, spin-polarised): from 44 s (2 steps) to 1.7 min (3 steps) on 16 vCPUs, summing to 5.4 min."]}}